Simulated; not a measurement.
{"formula": "Sr3CaO4", "space_group": "Cmmm", "property": "electronic permittivity and Born charges", "method": {"name": "HSE06 perturbation theory, with the ions held, on the structure from r²SCAN", "program": "dft", "known_error": "In our tests of HSE06 on 19 crystals without moments, the electronic permittivity was typically 2% from the measured one, and at worst 35% too low."}, "notes": ["The indices and the reflectance, at normal incidence, hold well below the gap and above the vibrations, and the polarisability is by Clausius and Mossotti's relation.", "Tensors have x along a and y in the plane of a and b, and a Born tensor is that of the atom at its site's listed position, with a row for each direction of the field. An element's sites are numbered in the structure's order.", "The structure's stability wasn't tested in HSE06.", "The remaining notes are on the crystal's structure and ground state.", "The gap in r²SCAN is typically 20 to 30% too narrow, by our tests."], "caution": "The crystal's structure or ground state is in some doubt; see the notes after the results.", "values": {"electronic_permittivity": 3.37, "refractive_index": 1.84, "principal_refractive_indices": [1.835, 1.835, 1.835], "birefringence": 0.0, "reflectance_below_the_gap": 0.087, "electronic_polarisability_Å3_per_formula_unit": 13.8, "electronic_permittivity_tensor": [[3.37, 0, 0], [0, 3.37, 0], [0, 0, 3.37]], "born_charges_e": [{"site": "Sr1", "mean": 2.4, "tensor": [[2.41, 0, 0], [0, 2.42, 0], [0, 0, 2.38]]}, {"site": "Sr2", "mean": 2.4, "tensor": [[2.41, -0.02, 0], [-0.02, 2.38, 0], [0, 0, 2.4]]}, {"site": "Ca", "mean": 2.32, "tensor": [[2.3, 0, 0], [0, 2.34, 0], [0, 0, 2.32]]}, {"site": "O1", "mean": -2.37, "tensor": [[-2.35, 0, 0], [0, -2.42, 0], [0, 0, -2.35]]}, {"site": "O2", "mean": -2.39, "tensor": [[-2.41, 0, 0], [0, -2.34, 0], [0, 0, -2.41]]}]}, "structure": {"cell": {"a": 7.181, "b": 10.146, "c": 3.587}, "sites": [["Sr", "2a", 0, 0, 0], ["Sr", "4f", 0.25, 0.25, 0.5], ["Ca", "2b", 0.5, 0, 0], ["O", "4h", 0.2589, 0, 0.5], ["O", "4i", 0, 0.2551, 0]], "relaxed_in": "r²SCAN", "starting_structure": "a calculated one from the Alexandria database"}, "ground_state": {"method": "r²SCAN", "program": "dft", "energy_above_hull_meV_per_atom": 27, "magnetic_order": "none"}, "notes_on_the_results": {"notes": ["The remaining notes are on the crystal's structure and ground state.", "Learned potentials relaxed some other structures of this formula and put them higher, and DFT didn't calculate them, so one may still be lower."]}, "run_times": {"this_property": ["HSE06 single point (8 atoms, 16 k-points): 6 s on 16 vCPUs (AMD EPYC).", "HSE06 DFPT permittivity and Born charges with their ground state (8 atoms, 16 k-points): 1.8 min on 16 vCPUs (AMD EPYC).", "HSE06 DFPT permittivity and Born charges with their ground state (8 atoms, 105 k-points, 192-point k-mesh for the field's response in a reduced basis, 16-point k-mesh for the exact exchange in that response): 23 min on 32 vCPUs (AMD EPYC).", "Together these used 13 vCPU-hours."]}}